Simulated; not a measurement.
{"formula": "PbTiO3", "space_group": "P4mm", "property": "a dopant's or impurity's charge states, levels and formation energy", "of": {"defect": "Ga on Pb's site"}, "series": ["Guests on Pb's site in PbTiO3 (P4mm)", "Ga on Pb's site in different crystals"], "results": {"r²SCAN": {"method": {"name": "r²SCAN supercell at one k-point, searched from several starting structures in PBEsol, corrected for its size, and set against HSE06's band edges, with the energies of the states that are stable or nearly so from a larger supercell of 115 atoms", "program": "VASP 6.6.1 for the supercells and the alignment of the band edges, and our DFT code for the host's permittivities, gap in HSE06 and competing phases, with our own scripts for the search, the relaxations and the size correction", "known_error": "As it's run here, 23 levels of single acceptors were 0.20 eV from measured ones on average, or 48% of their mean depth, and mostly too deep. It gave no value for 1 more, which may be the harder ones. The tests of the method as it's run here weren't blind: the calculation, and our rules for which values count, were refined after results on those cases had been seen, though nothing was fitted to them. With earlier builds and no larger supercell, a blind test missed our pass mark on 15 acceptors, whose depths were 0.20 eV from measured ones on average (75% of the mean depth), and mostly too large. Formation energies were checked only for 8 interstitial 3d metals in Si, and were 0.43 eV (16%) from measured ones on average, and mostly too low.", "formation_energies": "They are VASP's, all lowered by 0.14 eV, which is our DFT code's difference from it on single points at a charge of +1, each with its own elements. That is because VASP's PAW files here are lighter. At a charge of −1 the shifted energy still lies about 0.13 eV below our DFT code's."}, "values": {"host_band_gap_in_HSE06_eV": 3.06, "stable_charges": [1, -1], "further_charges_may_be_stable": true, "transition_levels": [{"charges": "+1/-1", "above_valence_band_eV": 2.05, "below_conduction_band_eV": 1.0}], "formation_energy_with_fermi_level_at_valence_band_top_eV": {"+1": -0.06, "0": 2.01, "-1": 4.04}, "formation_energy_with_fermi_level_in_mid_gap_eV": 1.47, "growth_for_these_energies": {"favours_the_defect": "most", "chemical_potentials_from_elements_at_0_K_eV": {"Ga": -1.18, "Pb": 0.0}, "in_equilibrium_with": ["elemental Pb", "solid Ga₂O₃ from the Materials Project", "solid PbTi₃O₇ from the Materials Project"]}, "capture_of_a_carrier": {"charge_before": -1, "captures": "hole", "zero_phonon_line_eV": 2.03, "relaxation_energy_eV": 1.53, "mean_phonon_energy_meV": 32, "huang_rhys_factor": 48.3, "classical_barrier_to_nonradiative_capture_eV": 0.04, "emission_peak_if_radiative_eV": null, "emission_width_at_300_K_eV": null}}, "bader_charges": {"method": "Bader's partition of r²SCAN's density in our DFT code, on VASP's structures and spins, in units of e. They are usually much smaller than formal charges.", "by_the_cell's_charge": {"+1": {"guest": 1.92, "atom_that_it_replaces": 1.43, "nearest_neighbours": [{"element": "O", "count": 4, "mean_charge": -1.3, "in_the_perfect_crystal": -1.27}]}, "−1": {"guest": 0.81, "atom_that_it_replaces": 1.43, "nearest_neighbours": [{"element": "O", "count": 4, "mean_charge": -1.27, "in_the_perfect_crystal": -1.27}]}}}, "second_code": {"method": "Our DFT code repeated the stable states in r²SCAN as single points on VASP's structures and spins, with its own PAW files and its own energies of the elements. It then searched each for a lower electronic state, with the spin free and the atoms held. The structures, the band edges, any change in a larger supercell and any hydrogen-like estimate are taken from the first calculation, so those aren't checked.", "levels_above_valence_band": {"(+1/−1)": {"VASP_eV": 2.05, "dft_eV": 2.11, "difference_as_percent_of_the_gap": 2.1}}, "formation_energy_from_the_elements_in_mid_gap": {"VASP_eV": 0.42, "dft_eV": 0.28, "difference_as_percent": -32.5}, "search_by_charge": {"+1": "It found no state more than 0.05 eV lower.", "−1": "It found no state more than 0.05 eV lower."}}}, "HSE06": {"method": {"name": "HSE06 supercell at one k-point, with the atoms relaxed from where r²SCAN left them after a search in PBEsol, and corrected for its size, with r²SCAN's changes of energy in a larger supercell of 115 atoms", "program": "Our DFT code, after the semilocal runs in VASP 6.6.1, with our own scripts for the search, the relaxations and the size correction", "known_error": "As it's run here, 22 levels of single acceptors were 0.12 eV from measured ones on average, or 29% of their mean depth. It gave no value for 2 more, which may be the harder ones. The tests of the method as it's run here weren't blind: the calculation, and our rules for which values count, were refined after results on those cases had been seen, though nothing was fitted to them."}, "values": {"host_band_gap_eV": 3.12, "stable_charges": [1, -1], "transition_levels": [{"charges": "+1/-1", "above_valence_band_eV": 2.24, "below_conduction_band_eV": 0.88}]}}, "DD-RSH-CAM": {"method": {"name": "DD-RSH-CAM supercell at one k-point, with the atoms relaxed from where r²SCAN left them after a search in PBEsol, and corrected for its size, with r²SCAN's changes of energy in a larger supercell of 115 atoms", "program": "Our DFT code, after the semilocal runs in VASP 6.6.1, with our own scripts for the search, the relaxations and the size correction", "known_error": "As it's run here, 20 levels of single acceptors were 0.53 eV from measured ones on average, or 122% of their mean depth, and mostly too deep. We count that as a miss. It gave no value for 4 more, which may be the harder ones. The tests of the method as it's run here weren't blind: the calculation, and our rules for which values count, were refined after results on those cases had been seen, though nothing was fitted to them."}, "values": {"host_band_gap_eV": 3.86, "stable_charges": [1, -1], "transition_levels": [{"charges": "+1/-1", "above_valence_band_eV": 2.64, "below_conduction_band_eV": 1.22}]}}}, "agreement": "The functionals r²SCAN, HSE06 and DD-RSH-CAM agree that this defect can turn positive (a donor level) or negative (an acceptor level), and that it is stable at a charge of +1 and −1. A level counts here however deep it is, and needn't dope the crystal. Further charges may be stable in r²SCAN. The one level that can be compared is (+1/−1): r²SCAN, HSE06 and DD-RSH-CAM put it 67%, 72% and 68% of the way up their gaps, and differ by 5% of the gap. These results aren't independent: the hybrids start from r²SCAN's structures and spins, or from each other's, and try no other charge, and r²SCAN takes HSE06's band edges.", "formation_energy_from_the_elements_in_mid_gap": {"about": "The guest comes from its element at 0 K, and any atom that it replaces returns to its own, so no compound limits their chemical potentials. The Fermi level is in the middle of HSE06's gap, and each method has its own lowest charge there. The elements have r²SCAN's structures and magnetic orders in each method, but for weak moments and moves worth under 0.05 eV, and any change that r²SCAN found in a larger supercell is added in each. Unless it's noted otherwise, the r²SCAN and rev-vdW-DF2 values are VASP's, shifted by our DFT code's difference from it on single points in r²SCAN. The HSE06 value comes from the same code and supercells as its levels, with no dispersion forces. The rev-vdW-DF2 value comes from single points in VASP on r²SCAN's structures and spins, at each charge within 0.5 eV of the lowest in r²SCAN. HSE06's and rev-vdW-DF2's formation energies haven't been checked against measurements.", "r²SCAN": {"program": "VASP, shifted towards our DFT code", "charge": 1, "energy_eV": 0.28}, "HSE06": {"program": "our DFT code", "charge": 1, "energy_eV": -0.15, "by_charge_with_fermi_level_at_valence_band_top_eV": {"+1": -1.71, "−1": 2.77}}, "rev-vdW-DF2": {"program": "VASP, shifted towards our DFT code", "charge": 1, "energy_eV": 0.5}, "agreement": {"on_the_sign": "they disagree", "spread_eV": 0.65, "spread_as_percent_of_the_mean_size": 210}}, "explaining_quantities": {"about": "These are for the first supercell, and the charges that came out stable, except those whose energy is only an estimate. Each functional relaxes from the last one's structure, and stops once it's predicted to gain under 8 meV more (16 in r²SCAN, after its first step), so distances may be a few hundredths of an Å off its own minimum, or still the last one's. One k-point can split bonds that should be equal, by as much as 6% for a soft centre in a narrow gap, and so a splitting of that size doesn't show a real distortion. A guest's move off its site may be false too. Orbitals are Kohn–Sham ones at the supercell's one k-point, which misses the band edges, and count from that functional's own valence-band top with no correction for the cell's charge, so they aren't transition levels. The nearest atoms needn't all be bonded.", "host_band_edges_on_r²SCAN's_structure_with_the_mean_potentials_aligned": {"r²SCAN": {"valence_band_top_eV": 0.0, "conduction_band_bottom_eV": 2.14}, "HSE06": {"valence_band_top_eV": -0.37, "conduction_band_bottom_eV": 2.69}}, "host_static_permittivity_in_r²SCAN_principal_values": [16.8, 52.2, 52.2], "r²SCAN": {"moments_and_shares": "within VASP's atomic spheres", "nearest_atoms_of_the_replaced_atom_Å": {"O": [2.49, 2.48, 2.49, 2.49, 2.8, 2.8, 2.81, 2.81]}, "by_charge": {"+1": {"nearest_atoms_Å": {"O": [1.87, 1.88, 1.88, 1.88], "Ti": [2.96, 2.96, 2.96, 2.97]}, "guest_off_its_site_Å": 1.15, "largest_move_of_a_host_atom_Å": 0.12, "the_cell's_moment_μB": 0, "highest_filled_orbital": {"eV": -0.56, "percent_on_the_guest": 0}, "lowest_empty_orbital": {"eV": 2.15, "percent_on_the_guest": 0}}, "-1": {"no_atom_moved_in_this_functional": true, "nearest_atoms_Å": {"O": [2.38, 2.4, 2.4, 2.41, 2.94, 2.95, 2.96, 2.97]}, "guest_off_its_site_Å": 0.18, "largest_move_of_a_host_atom_Å": 0.12, "the_cell's_moment_μB": 0, "highest_filled_orbital": {"eV": 0.52, "percent_on_the_guest": 50}, "lowest_empty_orbital": {"eV": 2.12, "percent_on_the_guest": 0}}}}, "HSE06": {"moments_and_shares": "Hirshfeld's and Voronoi's, in our DFT code", "nearest_atoms_of_the_replaced_atom_Å": {"O": [2.46, 2.46, 2.46, 2.46, 2.82, 2.82, 2.82, 2.82]}, "by_charge": {"+1": {"nearest_atoms_Å": {"O": [1.87, 1.87, 1.87, 1.87], "Ti": [2.95, 2.95, 2.95, 2.95]}, "guest_off_its_site_Å": 1.18, "largest_move_of_a_host_atom_Å": 0.12, "the_cell's_moment_μB": 0, "highest_filled_orbital": {"eV": -0.6, "percent_on_the_guest": 0}, "lowest_empty_orbital": {"eV": 3.17, "percent_on_the_guest": 0}}, "-1": {"nearest_atoms_Å": {"O": [2.37, 2.39, 2.39, 2.4, 2.95, 2.96, 2.97, 2.98]}, "guest_off_its_site_Å": 0.15, "largest_move_of_a_host_atom_Å": 0.12, "the_cell's_moment_μB": 0, "highest_filled_orbital": {"eV": 0.61, "percent_on_the_guest": 50}, "lowest_empty_orbital": {"eV": 3.13, "percent_on_the_guest": 0}}}}, "DD-RSH-CAM": {"moments_and_shares": "Hirshfeld's and Voronoi's, in our DFT code", "nearest_atoms_of_the_replaced_atom_Å": {"O": [2.45, 2.45, 2.45, 2.45, 2.83, 2.83, 2.83, 2.83]}, "by_charge": {"+1": {"nearest_atoms_Å": {"O": [1.86, 1.86, 1.86, 1.86], "Ti": [2.94, 2.94, 2.94, 2.94]}, "guest_off_its_site_Å": 1.2, "largest_move_of_a_host_atom_Å": 0.12, "the_cell's_moment_μB": 0, "highest_filled_orbital": {"eV": -0.6, "percent_on_the_guest": 0}, "lowest_empty_orbital": {"eV": 3.91, "percent_on_the_guest": 0}}, "-1": {"nearest_atoms_Å": {"O": [2.36, 2.38, 2.38, 2.4, 2.97, 2.98, 2.98, 3.0]}, "guest_off_its_site_Å": 0.16, "largest_move_of_a_host_atom_Å": 0.12, "the_cell's_moment_μB": 0, "highest_filled_orbital": {"eV": 0.78, "percent_on_the_guest": 53}, "lowest_empty_orbital": {"eV": 3.86, "percent_on_the_guest": 0}}}}}, "structure": {"host": {"relaxed_in": "r²SCAN", "relaxed_by": "our DFT code", "cell": {"a": 3.842, "c": 4.483}, "sites": [["Pb", "1a", 0, 0, 0], ["Ti", "1b", 0.5, 0.5, 0.4515], ["O", "1b", 0.5, 0.5, 0.8398], ["O", "2c", 0.5, 0, 0.3487]], "starting_structure": "a measured one from the Crystallography Open Database"}, "defect_in_r²SCAN": {"supercell_vectors_Å": [[7.685, -3.842, 4.483], [3.842, 7.685, -4.483], [-3.842, 7.685, 4.483]], "the_16_nearest_atoms_from_the_guest_by_charge_Å": {"+1": [["O", -1.83, 0.01, 0.39], ["O", 0.0, -1.83, 0.39], ["O", 1.84, 0.0, 0.39], ["O", 0.0, 1.84, 0.39], ["Ti", -1.99, -2.0, 0.89], ["Ti", 2.0, 2.0, 0.86], ["Ti", 2.01, -1.99, 0.87], ["Ti", -2.0, 2.0, 0.89], ["O", -1.93, 1.96, -1.79], ["O", -1.94, -1.95, -1.8], ["O", 1.97, -1.95, -1.78], ["O", 1.97, 1.95, -1.78], ["Pb", 0.02, 0.02, 3.42], ["O", 1.97, 1.95, 2.62], ["O", 1.96, -1.95, 2.63], ["O", -1.95, -1.95, 2.64]], "-1": [["O", 0.0, 1.91, 1.42], ["O", -1.93, -0.01, 1.42], ["O", 1.93, -0.01, 1.42], ["O", 0.01, -1.94, 1.43], ["O", -1.99, 1.99, -0.85], ["O", -1.99, -2.01, -0.85], ["O", 2.01, 1.99, -0.86], ["O", 2.02, -2.01, -0.86], ["Ti", -1.9, 1.91, 1.85], ["Ti", 1.92, 1.9, 1.85], ["Ti", -1.9, -1.92, 1.85], ["Ti", 1.92, -1.92, 1.86], ["O", -1.93, -0.01, -3.05], ["O", 0.0, 1.92, -3.06], ["O", 0.0, -1.94, -3.05], ["O", 1.94, -0.01, -3.07]]}}}, "notes": {"on all the methods": ["Charges from +1 to −1 were calculated, in a supercell of 60 atoms whose images lie 9.7 Å apart. There, at one mean-value k-point, away from Γ, VASP relaxed 34 defect structures with PBEsol, and then, with r²SCAN, the best at each charge that the defect held. A relaxation stops, often at its first step in the second functional, once it is predicted to gain under 4 meV more in the first or 8 meV in the second (16 after its first step), and that gain is counted. One that runs out of steps may have up to 50 meV left. The size correction (after Kumagai and Oba) uses a static permittivity of 17 to 52 by axis. Of the structures in PBEsol, 20 began from random distortions, at charges of +1, 0 and −1. Where PBEsol left other forms near the best there, the lowest few were relaxed in r²SCAN too. Last, three in PBEsol began from the best structure of a nearby charge. That stage found no clearly lower state that is counted.", "Only the nearest neighbours are listed, so longer bonds may be left out.", "Every value leaves out spin–orbit coupling, which in r²SCAN narrows the host's gap by 0.02 eV (1%).", "The host was relaxed with its symmetry kept. On a coarser k-mesh that both codes took, VASP's gap with the supercell's PAW files differs from our DFT code's in HSE06 by −0.065 eV (−2.1%), and in DD-RSH-CAM by −0.062 eV (−1.7%). The conduction-band bottom is set by our DFT code's gap, so depths below it from VASP's cells would change by as much against VASP's own.", "DD-RSH-CAM's share of exact exchange comes from the electronic permittivity in r²SCAN, and wasn't made self-consistent. Fitted to the screening in the random-phase approximation on r²SCAN's bands, its inverse range is 1.40 Å⁻¹.", "The search can still miss a lower structure. In 91 settled defects of a random sample, twelve further random starting structures at each charge that they held lowered the least energy at some Fermi level by over 0.1 eV in 11, in r²SCAN's first supercell. The median of those falls was 0.4 eV (17% of the gap), and the largest 1.9 eV. Counting unstable charges too, 27 of 424 states fell by over 0.1 eV. This record's values include no such further random structures.", "To scale any error here, 0.1 eV is 3.3% of this crystal's gap in HSE06. The tests and other runs of ours that the methods' notes cite mostly used earlier builds of the programs."], "on r²SCAN": ["Aligned by the mean electrostatic potential, HSE06's valence-band top lies 0.37 eV below r²SCAN's, and its conduction-band bottom 0.55 eV above r²SCAN's, whose gap is 2.14 eV with the supercell's settings. Unless it is said below, a deep level stays put while those edges move, so its depth changes by that edge's shift.", "With r²SCAN, VASP also relaxed the states that are stable or nearly so in a larger supercell, of 115 atoms whose images lie 12.2 Å apart, and corrected them likewise. That changed their energies by −0.05 eV at +1, −0.02 eV at 0 and 0.00 eV at −1. The results include those changes, while the structures and the relaxation that follows a capture are the first cell's. Any other charge takes the change of the nearest one that was repeated. Counting from the valence-band top, the first cell alone gave (+1/−1) at 2.03 eV.", "The level (+1/−1) takes more than one electron at once, but there the charge 0 lies 0.02 eV higher, so near that a negative U isn't shown.", "At a charge of −1, it has 8 O at 2.38 to 2.97 Å, where Pb had 8 O at 2.48 to 2.81 Å. At a charge of +1, it has 4 O at 1.88 Å, where Pb had 8 O at 2.48 to 2.81 Å (of which 4 O are now 3.29 Å away), and lies 1.1 Å off the site.", "At a charge of −1 the defect can capture a hole from the valence-band top, which frees 2.03 eV. The atoms then move, by 4.4 amu^½ Å in mass-weighted distance, and give 1.53 eV to phonons, so the emission peaks at 0.50 eV. Of that relaxation, 0.28 eV is the correction for the cell's size, mostly for the ions' polarisation beyond it. The motion and its forces are only those within the cell. By the forces that set off that motion, the phonons' mean energy is 32 meV, and so the Huang–Rhys factor is 48. That makes the band 0.52 eV wide at half its height in the cold, and 0.70 eV at 300 K. The two states' parabolas cross 0.04 eV up, which is the classical barrier to capture without light. Any error in HSE06's gap passes into these energies. This capture is at the level (0/−1), 2.03 eV above the valence-band top and 1.03 eV below the conduction-band bottom. That isn't among the levels above, since the state at a charge of 0 misses being stable by 0.02 eV where it comes nearest. In that state, with one unpaired electron and 58% of the atoms' spin on one Ga, it has 4 O at 2.04 Å, where Pb had 8 O at 2.48 to 2.81 Å (of which 4 O are now 3.10 Å away), and lies 0.7 Å off the site. Stiff modes rule the phonons' mean energy, so the Huang–Rhys factor is a lower bound. By these energies so much of what the capture frees goes to phonons that it would hardly give light, so its peak and width are only for information. In our tests of an earlier version of this method in GaN, emission peaks were 0.15 to 0.9 eV too low, or 4 to 26% of its gap.", "O₂ is taken as no richer than at 1000 K and 1 bar, and all else is at 0 K. With the Fermi level less than 0.06 eV above the valence-band top its energy is below zero, so it would form until it had pushed the Fermi level back.", "In such a compound of Pb and Ti, HSE06's gap may be too wide as well as too narrow, and the levels' depths err with it. The edges' error also passes into the formation energies of charged states, and of those with a shallow or localised carrier.", "The chemical potentials rest on energies at 0 K in r²SCAN, by our DFT code, of the elements, the host and any competing phases, each relaxed within its symmetry and searched for lower magnetic states in small cells. Those phases were picked from lists of known and predicted crystals by earlier calculations and learned potentials' estimates, so one may have been missed. Unmeasured cells that seem to be only the host with a little of the guest weren't counted."], "on HSE06": ["Our DFT code then relaxed the perfect cell and three of the defect's structures in HSE06, on the same lattice. The perfect cell's atoms moved by up to 0.04 Å, which gained 0.22 eV, and the defect's structures were given the same moves beforehand. The valence-band top and the gap of 3.12 eV are HSE06's by our DFT code for the crystal's own cell, whose atoms were relaxed likewise, but on a k-mesh and with its symmetry kept. That widened the gap by 0.06 eV.", "At each structure's end our DFT code searched for a lower electronic state, with the net spin free. The atoms were held in that search, so it can miss a state that is lower only once they have moved. For the states that count it found none more than 0.03 eV lower.", "With r²SCAN, VASP also relaxed the states that are stable or nearly so in a larger supercell, of 115 atoms whose images lie 12.2 Å apart, and corrected them likewise. That changed their energies by −0.05 eV at +1, −0.02 eV at 0 and 0.00 eV at −1. HSE06 wasn't run in that cell, and its energies at those charges are given the same changes. Any other charge takes the change of the nearest one that was repeated.", "As the Fermi level rises through the gap, the defect's charge goes from +1 to −1. (+1/−1) lies 2.24 eV above the valence-band top and 0.88 eV below the conduction-band bottom. It takes more than one electron at once (negative U), and there the charge 0 lies 0.14 eV higher.", "Counting from the valence-band top, the study from r²SCAN's energies, in HSE06's gap of 3.06 eV on r²SCAN's structure, has (+1/−1) at 2.05 eV.", "At a charge of −1, it has 8 O at 2.37 to 2.98 Å, where Pb had 8 O at 2.45 to 2.83 Å. At a charge of +1, it has 4 O at 1.87 Å, where Pb had 8 O at 2.45 to 2.83 Å (of which 4 O are now 3.35 Å away), and lies 1.2 Å off the site.", "The defect's own relaxation in HSE06 gained 0.01 eV at +1, 0.01 eV at 0 and 0.01 eV at −1.", "The following capture's numbers are only for information, and aren't settled, since one of its two states isn't counted as stable. At a charge of −1 the defect can capture a hole from the valence-band top, which frees 2.10 eV. The atoms then move, by 4.4 amu^½ Å in mass-weighted distance, and give 1.67 eV to phonons, so the emission peaks at 0.43 eV. Of that relaxation, 0.30 eV is the correction for the cell's size, mostly for the ions' polarisation beyond it. The motion and its forces are only those within the cell. By the forces that set off that motion, the phonons' mean energy is 34 meV, and so the Huang–Rhys factor is 49. That makes the band 0.56 eV wide at half its height in the cold, and 0.74 eV at 300 K. The two states' parabolas cross 0.03 eV up, which is the classical barrier to capture without light. Any error in HSE06's gap passes into these energies. This capture is at the level (0/−1), 2.10 eV above the valence-band top and 1.01 eV below the conduction-band bottom. That isn't among the levels above, since the state at a charge of 0 misses being stable by 0.14 eV where it comes nearest. In that state, with one unpaired electron and 56% of the atoms' spin on one Ga, it has 4 O at 2.03 Å, where Pb had 8 O at 2.45 to 2.83 Å (of which 4 O are now 3.12 Å away), and lies 0.6 Å off the site.", "In such a compound of Pb and Ti, HSE06's gap may be too wide as well as too narrow, and the levels' depths err with it."], "on DD-RSH-CAM": ["Our DFT code then relaxed the perfect cell and three of the defect's structures in DD-RSH-CAM, on the same lattice. The perfect cell's atoms moved by up to 0.05 Å, which gained 0.43 eV, and the defect's structures were given the same moves beforehand. The valence-band top and the gap of 3.86 eV are DD-RSH-CAM's by our DFT code for the crystal's own cell, whose atoms were relaxed likewise, but on a k-mesh and with its symmetry kept. That widened the gap by 0.10 eV. DD-RSH-CAM's share of exact exchange falls from 100% at short range to 17% at long range, which is the inverse of the crystal's electronic permittivity, and is half way between at 0.3 Å. Where a band edge is made of d levels whose shell isn't full, DD-RSH-CAM's gap can be far too wide: by 1 to 3 eV in the monoxides from MnO to NiO (Liu et al., 2020, J. Phys.: Condens. Matter 32, 015502). In our tests it is 0.7 eV too wide in TiO₂, whose shell is empty, and in LiCoO₂, whose cobalt has no moment, it is 6.5 eV where HSE06 gives 4.2.", "At each structure's end our DFT code searched for a lower electronic state, with the net spin free. The atoms were held in that search, so it can miss a state that is lower only once they have moved. For the states that count it found none more than 0.03 eV lower.", "With r²SCAN, VASP also relaxed the states that are stable or nearly so in a larger supercell, of 115 atoms whose images lie 12.2 Å apart, and corrected them likewise. That changed their energies by −0.05 eV at +1, −0.02 eV at 0 and 0.00 eV at −1. DD-RSH-CAM wasn't run in that cell, and its energies at those charges are given the same changes. Any other charge takes the change of the nearest one that was repeated.", "As the Fermi level rises through the gap, the defect's charge goes from +1 to −1. (+1/−1) lies 2.64 eV above the valence-band top and 1.22 eV below the conduction-band bottom. It takes more than one electron at once (negative U), and there the charge 0 lies 0.12 eV higher.", "Counting from the valence-band top, the study from r²SCAN's energies, in HSE06's gap of 3.1 eV, has (+1/−1) at 2.05 eV. That puts (+1/−1) 1.01 eV below HSE06's conduction-band bottom.", "At a charge of −1, it has 8 O at 2.36 to 3.00 Å, where Pb had 8 O at 2.44 to 2.84 Å. At a charge of +1, it has 4 O at 1.86 Å, where Pb had 8 O at 2.44 to 2.84 Å (of which 4 O are now 3.38 Å away), and lies 1.2 Å off the site.", "The defect's own relaxation in DD-RSH-CAM gained 0.02 eV at +1, 0.01 eV at 0 and 0.01 eV at −1.", "The following capture's numbers are only for information, and aren't settled, since one of its two states isn't counted as stable. At a charge of −1 the defect can capture a hole from the valence-band top, which frees 2.52 eV. The atoms then move, by 4.6 amu^½ Å in mass-weighted distance, and give 1.78 eV to phonons, so the emission peaks at 0.74 eV. Of that relaxation, 0.31 eV is the correction for the cell's size, mostly for the ions' polarisation beyond it. The motion and its forces are only those within the cell. By the forces that set off that motion, the phonons' mean energy is 35 meV, and so the Huang–Rhys factor is 50. That makes the band 0.59 eV wide at half its height in the cold, and 0.77 eV at 300 K. The two states' parabolas cross 0.08 eV up, which is the classical barrier to capture without light. Any error in DD-RSH-CAM's gap passes into these energies. This capture is at the level (0/−1), 2.52 eV above the valence-band top and 1.34 eV below the conduction-band bottom. That isn't among the levels above, since the state at a charge of 0 misses being stable by 0.12 eV where it comes nearest. In that state, with one unpaired electron and 56% of the atoms' spin on one Ga, it has 4 O at 2.02 Å, where Pb had 8 O at 2.44 to 2.84 Å (of which 4 O are now 3.15 Å away), and lies 0.7 Å off the site."]}, "run_times": ["HSE06 single point, with a search for lower states, in our DFT code, 2 runs (60 atoms): 241 to 646 s each on 8 vCPUs (AMD EPYC, Intel Xeon).", "HSE06 relaxation, with a search for lower states, in our DFT code, 4 runs (60 atoms): 222 to 1,055 s each on 8 vCPUs (AMD EPYC, Intel Xeon).", "HSE06 band edges of the host in our DFT code (5 atoms): 8 s on 16 vCPUs (AMD EPYC).", "HSE06 relaxation of the host's own cell in our DFT code (5 atoms): 46 s on 8 vCPUs (Intel Xeon).", "HSE06 band edges of the host in our DFT code (5 atoms): 23 s on 8 vCPUs (Intel Xeon).", "DD-RSH-CAM single point, with a search for lower states, in our DFT code, 2 runs (60 atoms): 418 to 954 s each on 8 vCPUs (AMD EPYC, Intel Xeon).", "DD-RSH-CAM relaxation, with a search for lower states, in our DFT code, 4 runs (60 atoms): 459 to 1,389 s each on 8 vCPUs (AMD EPYC, Intel Xeon).", "DD-RSH-CAM band edges of the host in our DFT code (5 atoms): 13 s on 16 vCPUs (AMD EPYC).", "DD-RSH-CAM relaxation of the host's own cell in our DFT code (5 atoms): 74 s on 8 vCPUs (Intel Xeon).", "DD-RSH-CAM band edges of the host in our DFT code (5 atoms): 29 s on 8 vCPUs (AMD EPYC).", "HSE06 single point of a reference in our DFT code, 2 runs (1 to 4 atoms): 18 to 37 s each on 8 vCPUs (AMD EPYC).", "r²SCAN single point, with a search for lower states, in our DFT code, 3 runs (60 atoms): 34 to 94 s each on 8 vCPUs (AMD EPYC, Intel Xeon).", "r²SCAN single point of a reference in our DFT code, 2 runs (1 to 4 atoms): 4 s each on 8 vCPUs (AMD EPYC)."]}